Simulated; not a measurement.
{"title": "Cd in place of Ga, by its depth in GaAs(111)B-2×2", "sort": "surface segregation", "process": "epitaxy on GaAs from the vapour, or its doping, pretreatment or contamination", "equation": "Cd (deep) + Ga (shallow) → Cd (shallow) + Ga (deep)", "surface": "GaAs(111)B-2×2: one As trimer and one rest atom in each 2×2 unit. It is clean.", "series": [{"series": "surface segregation, as the dopant changes (its sublattice: cation sites; crystal: GaAs; face: (111)B-2×2; cover: none)", "what_changes": "the dopant", "here": "Cd"}, {"series": "surface segregation, as the face changes (dopant: Cd; its sublattice: cation sites; crystal: GaAs; cover: none)", "what_changes": "the face", "here": "(111)B-2×2"}], "method": {"slab": "The slab has 10 atomic layers, and was built at the bulk's r²SCAN+rVV10 lattice constants. Its lowest two layers are held, as is the underside's ending of H on three dangling bonds in four and AsH₃ on the fourth. The top's reconstruction and cover were chosen, and weren't tested against others. The dopant was relaxed from the lattice's sites. No other form, such as an interstitial, was searched for. For this record DFT relaxed all but the 45 held atoms of the slab's 150 (CdGa₅₉As₇₂H₁₈), in a periodic cell of 13.83 by 13.83 Å at 60° (1.66 nm²) that is 32.5 Å high.", "dft": "Plane-wave PAW DFT in our DFT code, with a cutoff of 510 eV (around which the plane waves fade out), a 2×2 mesh of k-points shifted from Γ by 0.5 and 0.5 of a step, Gaussian smearing of 0.02 eV and a dipole correction. Structures were converged on r²SCAN+rVV10's own forces, to 0.03 eV/Å unless a doubt says otherwise, by our optimiser, in which a learned potential only chooses the next point. Each energy is then a single point with a search for lower electronic states, magnetic ones included. The values in HSE06-D3(BJ), rev-vdW-DF2 and RPBE are such single points on r²SCAN+rVV10's structures, and not those methods' own minima or saddles. RPBE has no dispersion term, so can put a state that dispersion binds, as it does a large adsorbed molecule, far too high.", "search": "Each slab was relaxed by DFT from the built lattice, with no search for rebuilt forms, so a lower form may exist.", "warnings": "The optimiser's points go through the program's interface for dynamics, which can warn of a trajectory's energy whenever the search jumps to an unrelated structure. A real change of electronic state at a given structure shows against its single point, and is then listed as a doubt."}, "known_errors": ["This sort of step missed our check against measurements. Against 6 measured segregation enthalpies on Si(001) and Ge(001), r²SCAN+rVV10 was off by 0.29 eV on average (53% of their mean size), and too low in 4. On the same structures the error was 0.30 eV (53%) in HSE06-D3(BJ), 0.26 eV (47%) in rev-vdW-DF2, 0.28 eV (51%) in RPBE. Of 9 differences over 0.3 eV between those cases, r²SCAN+rVV10 had the right sign in 8, and was off by 0.39 eV (72%) on average. The references are all one laboratory's, from growth that may not have reached equilibrium, and no compound was checked.", "On our structures, mostly of non-metals, VASP's single points repeated 133 of r²SCAN+rVV10's barriers to 0.008 eV on average (1% of their mean size), and 159 reaction energies to 0.012 eV (1%). A finer k-mesh moved such values by under 0.01 eV on average (under 1%), and by 0.17 eV at most.", "Segregation energies can depend more on the k-mesh than that average, where the dopant gives a carrier. A dopant can also give its carrier to the surface's own states, and its energy then needn't have levelled off by the deep reference's layer.", "Energies are electronic ones, extrapolated to no smearing, with no zero-point, thermal or entropy terms and no spin–orbit coupling. They hold for this slab and coverage, and the slab's size wasn't varied for this case."], "values": [{"quantity": "segregation energy to the second atomic layer", "definition": "The neutral slab's energy with the Cd atom there, less that with it in the sixth atomic layer, so it's negative where the shallower site is favoured. There is one Cd atom to 166 Å² of the face, so neither state is the dilute bulk's. Where a layer has several such sites, the lowest counts.", "eV": {"r²SCAN+rVV10": -0.15, "HSE06-D3(BJ)": -0.17, "rev-vdW-DF2": -0.13, "RPBE": -0.15}, "agreement": "The slab's 3 methods with dispersion agree on the sign, and span 0.04 eV, or 27% of r²SCAN+rVV10's value. RPBE, without dispersion, has the same sign as r²SCAN+rVV10."}, {"quantity": "segregation energy to the fourth atomic layer", "definition": "As for the value before, at this site.", "eV": {"r²SCAN+rVV10": -0.09, "HSE06-D3(BJ)": -0.1, "rev-vdW-DF2": -0.1, "RPBE": -0.1}, "agreement": "The slab's 3 methods with dispersion agree on the sign, and span 0.01 eV. RPBE, without dispersion, has the same sign as r²SCAN+rVV10."}], "notes": ["HSE06-D3(BJ)'s values are less sure, since the program warned of the state “Cd in the second atomic layer” (gap may close).", "In HSE06-D3(BJ) the total moment of the state “Cd in the fourth atomic layer” and the state “Cd in the sixth atomic layer” doesn't fit the number of electrons, since levels are partly filled over the k-points. A state with a gap may lie lower in that method."], "states": {"about": "All of these are r²SCAN+rVV10's, unless a key names another method. An atom's number is its place in the cell, and a bonded neighbour is any atom within about 1.3 times the sum of the covalent radii, which at a saddle can be a mere contact. Bader's charges are left out where their basins were doubtful, and on a slab with covalent bonds between like atoms, where their signs can mislead. Löwdin's are on another scale, and are too positive by the electrons that their orbitals miss, as their mean shows. Atoms' moments are Hirshfeld's. A slab's gap and edges are those of the whole thin slab at its k-points, surface states and underside included, so they aren't the material's own. Those points omit Γ, so they can overstate even the slab's gap, and serve only to compare states. The dipole is the whole cell's, and is positive where its positive end is on top.", "each": [{"state": "Cd in the second atomic layer", "formula": "CdGa₅₉As₇₂H₁₈", "forms_relaxed_by_dft": 2, "bonded_neighbours_Å": {"Cd19": "As5 2.60, As7 2.64, As9 2.65, As31 2.65"}, "loewdin_charges_e": {"Cd19": 1.25, "mean of all atoms": 0.03}, "moments_muB": {"cell": 0.87, "As5": 0.13}, "gap_eV": {"r²SCAN+rVV10": 0.03, "HSE06-D3(BJ)": 0.12}, "band_edges_from_the_vacuum_eV": {"HSE06-D3(BJ)": {"highest_filled": -5.46, "lowest_empty": -5.33}}, "dipole_e_Å": -1.67, "positions_Å": "As5 4.49 3.79 23.51; As7 8.23 5.90 22.81; As9 4.45 8.08 22.82; Cd19 5.64 5.77 22.29; As31 5.76 5.98 19.65"}, {"state": "Cd in the fourth atomic layer", "formula": "CdGa₅₉As₇₂H₁₈", "forms_relaxed_by_dft": 2, "bonded_neighbours_Å": {"Cd45": "As31 2.58, As33 2.58, As57 2.59, As35 2.60"}, "loewdin_charges_e": {"Cd45": 1.28, "mean of all atoms": 0.03}, "gap_eV": {"r²SCAN+rVV10": 0.0, "HSE06-D3(BJ)": 0.0}, "dipole_e_Å": -1.6, "positions_Å": "As31 5.70 5.89 19.73; As33 9.35 7.99 19.72; As35 5.69 10.11 19.74; Cd45 6.91 7.99 18.86; As57 6.91 7.99 16.27"}, {"state": "Cd in the sixth atomic layer", "formula": "CdGa₅₉As₇₂H₁₈", "forms_relaxed_by_dft": 2, "bonded_neighbours_Å": {"Cd67": "As79 2.56, As53 2.57, As56 2.57, As57 2.59"}, "loewdin_charges_e": {"Cd67": 1.29, "mean of all atoms": 0.03}, "gap_eV": {"r²SCAN+rVV10": 0.0, "HSE06-D3(BJ)": 0.0}, "dipole_e_Å": -1.52, "positions_Å": "As53 6.82 3.90 16.36; As56 10.51 6.02 16.35; As57 6.85 8.10 16.45; Cd67 8.07 6.00 15.57; As79 8.07 6.00 13.00"}]}, "run_times": ["r²SCAN+rVV10 relaxation in our DFT code, with the learned potential PET-MAD choosing the steps, 6 runs (150 atoms): 643 to 3,595 s each on 32 vCPUs (AMD EPYC, Intel Xeon).", "r²SCAN+rVV10 single point in our DFT code, with a search for lower electronic states, 6 runs (150 atoms): 290 to 648 s each on 32 vCPUs (AMD EPYC, Intel Xeon).", "rev-vdW-DF2 single point in our DFT code, with a search for lower electronic states, 3 runs (150 atoms): 262 to 622 s each on 32 vCPUs (AMD EPYC, Intel Xeon).", "RPBE single point in our DFT code, with a search for lower electronic states, 3 runs (150 atoms): 229 to 331 s each on 32 vCPUs (AMD EPYC).", "HSE06-D3(BJ) single point in our DFT code, with a search for lower electronic states, 3 runs (150 atoms): 57 to 69 s each on one H100."]}